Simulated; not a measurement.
{"formula": "Ca2Pd6Ge", "space_group": "C2/m", "property": "band gap", "method": {"name": "HSE06, without phonons or spin–orbit coupling", "program": "dft", "known_error": "In our tests HSE06 closed several narrow gaps, of up to 0.3 eV, and an optical one of 0.75 eV. A zero can also be false where the real crystal has a lower symmetry."}, "values": {"band_gap_eV": 0.0}, "structure": {"cell": {"a": 9.801, "b": 5.653, "c": 6.058, "beta": 105.15}, "sites": [["Ca", "4i", 0.3588, 0, 0.1614], ["Pd", "4i", 0.1181, 0, 0.692], ["Pd", "8j", 0.1365, 0.2569, 0.3105], ["Ge", "2a", 0, 0, 0]], "relaxed_in": "r²SCAN", "starting_structure": "a calculated one from the Alexandria database"}, "ground_state": {"method": "r²SCAN", "program": "dft", "energy_above_hull_meV_per_atom": 34, "band_gap_eV": 0.0, "magnetic_order": "none"}, "notes_on_the_results": {"notes": ["The remaining notes are on the crystal's structure and ground state.", "The crystal lies 34 meV per atom above another structure of this formula, one built by analogy with a form of Ca₂Pd₆Si, in space group R-3m."]}, "run_times": {"this_property": ["HSE06 single point with band energies (9 atoms, 100 k-points, bands at 7 k-points): 2.5 min on 16 vCPUs (AMD EPYC)."]}}